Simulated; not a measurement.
{"material": "amorphous SiO₂/largely crystalline HfO₂ with an oxide layer of 75% Ce and 25% Ta", "family": "dipole layers between amorphous silica and largely crystalline hafnia", "design": {"dopant": "Ce", "codopant": "Ta", "share": 25}, "added_cations_1e14_per_cm2": {"Ce": 5.44, "Ta": 1.81}, "method": "Learned potentials made this structure. NEP89 quenched the two films, and PET-MAD relaxed them, and then, with every mass set to 25 u, melted the middle of the stack at 5000 K, held it at 3200 K for 4.5 ps, cooled it to 1400 K in 9 ps and then to 100 K, and relaxed it. r²SCAN at 500 eV (PAW, Γ point, dipole correction) then relaxed it for up to 12 steps, towards 0.12 eV/Å. Atoms tagged 0 stayed where the potentials put them, and those tagged 2 moved as one body. The undoped stacks' and crystalline oxides' values were calculated beforehand in the DFT code, with the same PAW files. A threshold shift is the vacuum step of a blank, which is the same stack with a layer of HfO₂, less this stack's.", "check_against_measurements": "This method missed its check: for six elements, differences between mean shifts were 0.32 V off, where 0.25 was allowed and predicting no change gives 0.44. That supports a large change's direction, and not its size. The other quantities are unchecked. No measured shift was compared for Ce.", "limits": "There is no silicon channel, gate metal or fixed charge, and the layer was put at the interface by hand. The potentials have no explicit long-range electrostatics. PET-MAD's energies favour large dipoles more than r²SCAN's do, so it probably exaggerates differences between layers. The slab's free faces can set its gap. The melt's height is fixed by an assumed volume for each oxide, which the added thickness mostly repeats.", "note": "This is one small glass. Its step scatters from glass to glass by 0.6 to 1.2 V, depending on the layer, so only the mean of many is a prediction. A state's shares are as the DFT code divides it among the atoms, and another division would give other shares.", "zero_of_the_shifts": "The blank only adds HfO₂ to HfO₂, which should shift nothing, yet its vacuum step lies 0.26 ± 0.05 V from that of the stack with no layer, for an unknown cause. So the zero of these shifts is unsure by about that much, and those from the blank were mostly more negative than the measured ones.", "threshold_shift_of_all_cells_V": {"mean": -0.373, "standard_error": 0.055, "cells": 120, "mean_from_the_stack_with_no_layer": -0.098}, "r2SCAN": {"vacuum_step_hafnia_less_silica_eV": -1.111, "slab_gap_eV": 1.713, "highest_filled_state_shares": {"O": 0.95, "Si": 0.0, "Hf": 0.05, "Ce": 0.0, "Ta": 0.0}, "lowest_empty_state_shares": {"O": 0.03, "Si": 0.0, "Hf": 0.0, "Ce": 0.97, "Ta": 0.0}, "threshold_shift_V": -0.816, "largest_force_left_eV_per_angstrom": 0.793, "dopants": {"Ce": {"effective_coordination_number": 4.84, "oxygen_bond_angstrom": 2.196, "share_of_its_oxygens_on_Si": 0.24, "share_of_its_oxygens_on_Hf": 0.64}, "Ta": {"effective_coordination_number": 6.29, "oxygen_bond_angstrom": 2.022, "share_of_its_oxygens_on_Si": 0.08, "share_of_its_oxygens_on_Hf": 0.92}}, "Si_O_Si_bridges": 44, "oxygens_on_one_Si": 8, "O_O_bonds": 0}, "structure_from_the_learned_potentials": {"cell_angstrom": [10.5, 10.5, 30.0], "elements": "O O O O Si O O Si Si Si O O Si O O O O Si Si O O O O O Si Si O Si O O O O O Si Si Si O Si Si Si Si O O O O O O Si O O O O O O O O O O Si Si Si O O Si O O Si O O O Si O O O O O Hf O O Hf O O O O Hf O O O O O O O Hf O Hf O Hf O O Hf O O Hf Hf Hf Hf O Hf Hf O O Hf O O Hf O O O O O O Hf Hf O Hf O O O O O Hf Hf Hf O O Hf O Hf O O Hf O O O O O O O Ce O Ce O O Ce O Ta O Ce Ce O O O O O Ta O O Ce O", "tags": "1011010000011000100100010110010101111111100011011001010111101110100100012111122221221221111122111222111211122112121221212111211212122222122112221111111111111111111111111", "positions_angstrom": [[2.846, 6.767, 10.003], [8.428, 9.501, 7.594], [1.317, 2.558, 9.697], [3.246, 4.747, 11.989], [6.46, 1.243, 6.118], [9.359, 7.308, 11.818], [7.334, 5.438, 5.835], [0.918, 10.482, 6.632], [5.293, 10.36, 8.363], [8.407, 6.592, 6.293], [3.147, 2.494, 6.201], [3.043, 6.141, 14.304], [8.054, 8.171, 11.457], [2.041, 4.934, 6.171], [6.105, 4.55, 8.085], [6.341, 0.931, 7.71], [5.282, 0.097, 9.949], [0.314, 2.493, 8.445], [7.405, 8.448, 8.29], [1.522, 0.058, 10.319], [0.814, 1.424, 7.355], [8.409, 8.034, 5.463], [5.873, 8.886, 7.901], [4.959, 5.345, 10.232], [0.693, 5.272, 7.039], [8.297, 9.886, 13.86], [5.416, 1.298, 12.262], [3.574, 0.929, 6.246], [9.287, 2.164, 8.838], [5.223, 2.761, 9.975], [3.861, 0.274, 7.722], [5.505, 9.229, 13.239], [2.281, 0.068, 5.734], [0.541, 9.611, 9.423], [3.735, 6.004, 11.084], [2.885, 7.491, 13.38], [7.668, 8.472, 14.474], [1.265, 6.684, 9.76], [9.003, 1.21, 10.145], [0.167, 6.506, 12.268], [5.608, 0.314, 13.578], [7.872, 6.982, 7.786], [10.147, 10.115, 5.684], [5.003, 0.852, 5.448], [8.277, 9.604, 12.222], [0.565, 8.111, 9.962], [0.218, 3.897, 7.704], [5.849, 1.43, 10.701], [2.023, 2.014, 12.192], [9.927, 5.966, 6.268], [1.153, 6.205, 8.267], [6.874, 7.318, 12.206], [7.592, 0.254, 5.458], [4.534, 0.608, 14.749], [3.555, 4.084, 8.212], [7.468, 1.405, 10.569], [4.056, 7.153, 12.225], [10.425, 5.375, 13.399], [1.159, 1.529, 10.969], [6.264, 4.364, 6.453], [6.37, 7.909, 13.65], [9.562, 10.241, 9.695], [0.62, 5.708, 10.89], [4.898, 4.13, 9.125], [10.044, 1.619, 11.335], [6.743, 2.852, 6.003], [3.355, 4.049, 6.586], [6.177, 3.656, 14.908], [0.94, 9.397, 7.836], [4.732, 4.597, 5.898], [8.635, 9.6, 5.985], [7.612, 8.383, 9.911], [4.471, 9.551, 22.736], [9.521, 0.593, 17.051], [10.412, 7.653, 14.906], [3.097, 2.567, 18.989], [10.474, 9.306, 16.242], [7.24, 0.805, 24.496], [1.942, 9.549, 22.53], [0.7, 2.551, 24.119], [7.24, 7.807, 24.508], [8.294, 4.311, 20.852], [7.24, 4.3, 24.502], [4.797, 4.305, 24.545], [4.31, 0.795, 19.211], [4.796, 7.799, 24.547], [4.475, 2.553, 22.731], [0.483, 7.806, 20.65], [8.312, 0.77, 20.905], [0.61, 4.249, 20.491], [3.068, 7.782, 20.845], [9.682, 10.184, 14.56], [5.945, 2.552, 24.125], [9.718, 9.551, 22.739], [4.351, 4.324, 19.144], [3.095, 4.392, 20.839], [6.936, 2.546, 20.405], [4.798, 0.804, 24.547], [7.191, 6.06, 22.547], [5.944, 9.551, 24.128], [5.752, 6.697, 14.499], [8.232, 6.214, 18.893], [9.522, 0.671, 19.176], [0.695, 6.052, 24.121], [1.703, 2.513, 20.392], [1.652, 9.534, 20.411], [0.269, 9.421, 18.772], [3.357, 7.802, 23.016], [5.939, 6.052, 24.128], [8.361, 7.757, 20.868], [8.309, 2.378, 18.944], [8.604, 7.803, 23.03], [5.813, 4.261, 20.579], [7.19, 9.553, 22.543], [6.888, 6.074, 20.42], [4.474, 6.054, 22.728], [10.052, 4.305, 24.549], [8.322, 9.466, 19.047], [1.993, 7.805, 24.494], [5.787, 0.882, 20.663], [9.72, 6.055, 22.735], [1.663, 6.06, 20.407], [6.905, 9.586, 20.468], [0.529, 0.784, 20.576], [3.36, 4.303, 23.013], [5.812, 7.836, 20.727], [0.584, 2.637, 14.687], [1.947, 2.554, 22.53], [5.547, 9.598, 18.946], [1.993, 4.299, 24.487], [4.404, 7.926, 19.198], [3.362, 0.802, 23.013], [8.608, 4.304, 23.028], [10.053, 0.803, 24.548], [9.722, 2.555, 22.735], [0.698, 9.549, 24.12], [3.018, 9.588, 18.985], [8.61, 0.803, 23.025], [1.993, 0.8, 24.484], [5.448, 6.131, 18.919], [0.192, 2.076, 16.534], [1.944, 6.058, 22.534], [10.051, 7.8, 24.552], [7.195, 2.558, 22.541], [5.564, 2.56, 18.626], [4.084, 0.633, 17.138], [0.264, 6.214, 18.813], [0.468, 2.333, 18.561], [9.736, 6.013, 15.647], [2.954, 6.137, 18.823], [5.052, 4.838, 13.667], [1.794, 8.397, 16.545], [1.573, 0.345, 16.179], [1.699, 3.751, 13.45], [4.134, 4.406, 17.051], [9.545, 7.784, 19.199], [1.196, 5.266, 16.07], [2.879, 6.317, 16.557], [9.52, 4.273, 18.921], [7.154, 0.548, 14.099], [3.108, 8.81, 14.288], [4.201, 8.258, 16.949], [3.054, 0.803, 20.894], [9.566, 3.837, 16.759], [3.208, 9.702, 16.069], [9.419, 7.842, 17.209], [3.64, 3.437, 14.494], [4.894, 2.536, 16.2], [1.449, 7.471, 12.621]]}, "structure_after_r2SCAN": {"cell_angstrom": [10.5, 10.5, 30.0], "elements": "O O O O Si O O Si Si Si O O Si O O O O Si Si O O O O O Si Si O Si O O O O O Si Si Si O Si Si Si Si O O O O O O Si O O O O O O O O O O Si Si Si O O Si O O Si O O O Si O O O O O Hf O O Hf O O O O Hf O O O O O O O Hf O Hf O Hf O O Hf O O Hf Hf Hf Hf O Hf Hf O O Hf O O Hf O O O O O O Hf Hf O Hf O O O O O Hf Hf Hf O O Hf O Hf O O Hf O O O O O O O Ce O Ce O O Ce O Ta O Ce Ce O O O O O Ta O O Ce O", "tags": "1011010000011000100100010110010101111111100011011001010111101110100100012111122221221221111122111222111211122112121221212111211212122222122112221111111111111111111111111", "positions_angstrom": [[2.716, 6.686, 10.166], [8.428, 9.501, 7.594], [1.322, 2.511, 9.704], [3.04, 4.61, 12.136], [6.46, 1.243, 6.118], [9.11, 7.088, 11.797], [7.334, 5.438, 5.835], [0.918, 10.482, 6.632], [5.293, 10.36, 8.363], [8.407, 6.592, 6.293], [3.147, 2.494, 6.201], [2.716, 5.962, 14.54], [7.937, 8.127, 11.457], [2.041, 4.934, 6.171], [6.105, 4.55, 8.085], [6.341, 0.931, 7.71], [5.298, 0.074, 9.944], [0.314, 2.493, 8.445], [7.405, 8.448, 8.29], [1.51, -0.016, 10.305], [0.814, 1.424, 7.355], [8.409, 8.034, 5.463], [5.873, 8.886, 7.901], [4.803, 5.248, 10.342], [0.693, 5.272, 7.039], [8.14, 9.919, 13.815], [5.322, 1.402, 12.147], [3.574, 0.929, 6.246], [9.287, 2.164, 8.838], [5.253, 2.73, 9.864], [3.861, 0.274, 7.722], [5.214, 9.348, 13.209], [2.281, 0.068, 5.734], [0.502, 9.567, 9.412], [3.561, 5.857, 11.238], [2.554, 7.286, 13.595], [7.323, 8.651, 14.478], [1.159, 6.635, 9.787], [9.002, 1.203, 10.133], [-0.095, 6.261, 12.248], [5.517, 0.432, 13.443], [7.872, 6.982, 7.786], [10.147, 10.115, 5.684], [5.003, 0.852, 5.448], [8.313, 9.526, 12.225], [0.466, 8.072, 9.974], [0.218, 3.897, 7.704], [5.854, 1.44, 10.629], [1.988, 1.862, 12.226], [9.927, 5.966, 6.268], [1.153, 6.205, 8.267], [6.638, 7.46, 12.17], [7.592, 0.254, 5.458], [4.533, 0.906, 14.596], [3.555, 4.084, 8.212], [7.474, 1.388, 10.579], [3.768, 7.004, 12.459], [10.076, 5.017, 13.24], [1.162, 1.448, 10.945], [6.264, 4.364, 6.453], [6.083, 8.013, 13.605], [9.546, 10.237, 9.68], [0.439, 5.621, 10.828], [4.898, 4.13, 9.125], [10.049, 1.594, 11.33], [6.743, 2.852, 6.003], [3.355, 4.049, 6.586], [5.698, 3.72, 15.284], [0.94, 9.397, 7.836], [4.732, 4.597, 5.898], [8.635, 9.6, 5.985], [7.587, 8.391, 9.904], [3.601, 8.877, 22.717], [8.623, -0.117, 17.057], [9.546, 7.286, 14.772], [2.291, 1.887, 19.009], [9.694, 8.69, 16.322], [6.37, 0.13, 24.476], [1.072, 8.875, 22.51], [-0.17, 1.877, 24.099], [6.369, 7.133, 24.488], [7.475, 3.646, 20.794], [6.369, 3.626, 24.483], [3.926, 3.631, 24.525], [3.534, 0.162, 19.172], [3.926, 7.125, 24.528], [3.605, 1.879, 22.712], [-0.37, 7.16, 20.603], [7.473, 0.102, 20.868], [-0.248, 3.541, 20.389], [2.201, 7.205, 20.805], [9.437, 10.19, 14.708], [5.075, 1.878, 24.105], [8.848, 8.876, 22.72], [3.506, 3.658, 19.294], [2.203, 3.696, 20.876], [6.14, 1.891, 20.402], [3.928, 0.13, 24.528], [6.321, 5.386, 22.527], [5.073, 8.877, 24.108], [5.582, 6.741, 14.456], [7.405, 5.537, 18.856], [8.673, 0.004, 19.112], [-0.176, 5.378, 24.101], [0.839, 1.816, 20.345], [0.849, 8.871, 20.312], [-0.565, 8.734, 18.696], [2.486, 7.127, 22.996], [5.069, 5.378, 24.108], [7.539, 7.068, 20.843], [7.491, 1.716, 18.902], [7.734, 7.129, 23.01], [4.976, 3.583, 20.689], [6.319, 8.879, 22.523], [6.097, 5.378, 20.426], [3.604, 5.379, 22.708], [9.182, 3.631, 24.53], [7.486, 8.769, 19.02], [1.123, 7.131, 24.474], [4.959, 0.226, 20.636], [8.85, 5.381, 22.715], [0.752, 5.372, 20.417], [6.079, 8.914, 20.458], [-0.307, 0.106, 20.497], [2.49, 3.629, 22.993], [5.007, 7.148, 20.754], [0.429, 2.143, 14.908], [1.076, 1.88, 22.51], [4.689, 8.905, 18.986], [1.123, 3.624, 24.468], [3.606, 7.195, 19.261], [2.491, 0.128, 22.994], [7.737, 3.63, 23.008], [9.183, 0.129, 24.528], [8.852, 1.881, 22.716], [-0.172, 8.875, 24.1], [2.166, 8.968, 18.726], [7.74, 0.129, 23.005], [1.123, 0.125, 24.464], [4.628, 5.417, 18.987], [-0.673, 1.381, 16.359], [1.073, 5.384, 22.515], [9.18, 7.126, 24.532], [6.325, 1.883, 22.522], [4.774, 1.955, 18.687], [3.508, 0.01, 17.046], [-0.556, 5.53, 18.783], [-0.364, 1.656, 18.4], [8.935, 5.54, 15.403], [2.125, 5.44, 18.94], [4.665, 4.804, 13.951], [0.924, 7.593, 16.618], [0.826, -0.39, 16.494], [1.338, 3.403, 13.593], [3.256, 3.758, 17.236], [8.698, 7.097, 19.158], [0.304, 4.766, 15.845], [2.019, 5.593, 16.697], [8.694, 3.601, 18.765], [7.08, 0.659, 13.875], [2.682, 8.566, 14.622], [3.399, 7.333, 17.129], [2.219, 0.046, 20.824], [8.776, 3.126, 16.575], [2.392, 8.984, 16.518], [8.618, 7.115, 17.138], [3.194, 3.373, 14.687], [4.341, 2.175, 16.29], [1.131, 7.213, 12.813]]}, "run_times": ["melt and quench of 2 cells with the learned potential PET-MAD, 64 runs (169 atoms): 2,068 to 5,326 s each on 4 vCPUs (AMD EPYC, Intel Xeon).", "r²SCAN relaxation, 127 runs (169 atoms): 461 to 5,617 s each on 16 vCPUs (AMD EPYC, Intel Xeon).", "HSE06 single point, 4 runs (169 atoms): 771 to 1,297 s each on 16 vCPUs (AMD EPYC, Intel Xeon)."]}